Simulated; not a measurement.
{"material": "amorphous SiO₂/largely crystalline HfO₂ with an oxide layer of 50% C and 50% Sr", "family": "dipole layers between amorphous silica and largely crystalline hafnia", "design": {"dopant": "C", "codopant": "Sr", "share": 50}, "added_cations_1e14_per_cm2": {"C": 3.63, "Sr": 3.63}, "method": "Learned potentials made this structure. NEP89 quenched the two films, and PET-MAD relaxed them, and then, with every mass set to 25 u, melted the middle of the stack at 5000 K, held it at 3200 K for 4.5 ps, cooled it to 1400 K in 9 ps and then to 100 K, and relaxed it. r²SCAN at 500 eV (PAW, Γ point, dipole correction) then relaxed it for up to 12 steps, towards 0.12 eV/Å. Atoms tagged 0 stayed where the potentials put them, and those tagged 2 moved as one body. The undoped stacks' and crystalline oxides' values were calculated beforehand in the DFT code, with the same PAW files. A threshold shift is the vacuum step of a blank, which is the same stack with a layer of HfO₂, less this stack's. In trials with C alone, no chain of bonds joined the silica to the hafnia in 12 of 16 cells. The shift of such a cell is that of two separate faces with the oxide between them, and not of a bonded gate stack. About half of the carbon was free CO₂.", "check_against_measurements": "This method missed its check: for six elements, differences between mean shifts were 0.32 V off, where 0.25 was allowed and predicting no change gives 0.44. That supports a large change's direction, and not its size. The other quantities are unchecked. No measured shift was compared for C. Measured with Sr alone, in other stacks: the most negative of five caps of unknown dose (Kirsch et al., Applied Physics Letters, 2008), whose shifts were 0.25 to 0.6 V in size (Sivasubramani et al., VLSI Symposium 2007).", "limits": "There is no silicon channel, gate metal or fixed charge, and the layer was put at the interface by hand. The potentials have no explicit long-range electrostatics. PET-MAD's energies favour large dipoles more than r²SCAN's do, so it probably exaggerates differences between layers. The slab's free faces can set its gap. The melt's height is fixed by an assumed volume for each oxide, which the added thickness mostly repeats.", "note": "This is one small glass. Its step scatters from glass to glass by 0.6 to 1.2 V, depending on the layer, so only the mean of many is a prediction. A state's shares are as the DFT code divides it among the atoms, and another division would give other shares.", "zero_of_the_shifts": "The blank only adds HfO₂ to HfO₂, which should shift nothing, yet its vacuum step lies 0.26 ± 0.05 V from that of the stack with no layer, for an unknown cause. So the zero of these shifts is unsure by about that much, and those from the blank were mostly more negative than the measured ones.", "threshold_shift_of_all_cells_V": {"mean": -0.908, "standard_error": 0.102, "cells": 125, "mean_from_the_stack_with_no_layer": -0.639}, "r2SCAN": {"vacuum_step_hafnia_less_silica_eV": -0.421, "slab_gap_eV": 4.413, "highest_filled_state_shares": {"O": 0.95, "Si": 0.03, "Hf": 0.01, "C": 0.01, "Sr": 0.01}, "lowest_empty_state_shares": {"O": 0.41, "Si": 0.0, "Hf": 0.59, "C": 0.0, "Sr": 0.0}, "threshold_shift_V": -0.918, "largest_force_left_eV_per_angstrom": 0.624, "dopants": {"C": {"effective_coordination_number": 2.47, "oxygen_bond_angstrom": 1.225, "share_of_its_oxygens_on_Si": 0.2, "share_of_its_oxygens_on_Hf": 0.3}, "Sr": {"effective_coordination_number": 5.4, "oxygen_bond_angstrom": 2.503, "share_of_its_oxygens_on_Si": 0.44, "share_of_its_oxygens_on_Hf": 0.39}}, "Si_O_Si_bridges": 44, "oxygens_on_one_Si": 8, "O_O_bonds": 0}, "structure_from_the_learned_potentials": {"cell_angstrom": [10.5, 10.5, 30.0], "elements": "O Si O O O O Si O O O Si O O O Si O O Si O Si O Si O O O Si O Si Si O Si Si O O O O Si O O O O O Si O O O O O Si Si Si Si O O O O O O O O Si O O Si Si Si O O Si O Si O Hf O O O Hf Hf Hf O O O Hf Hf O O O Hf Hf O O Hf O O O O Hf O O Hf Hf Hf O O O O O O Hf O Hf O O O O O Hf O Hf Hf O Hf O Hf O O O O O O Hf O Hf O O O O O Hf Hf O O O O O O C O O O C O O O Sr Sr O Sr C O Sr C O O", "tags": "10101111011001011011101010001011110111000010000100101010010000010110110022222221112212211212111112211222112221112121212121212121221122121211121111111111111111111111", "positions_angstrom": [[5.878, 10.335, 10.353], [9.276, 6.598, 8.898], [9.992, 1.817, 12.685], [2.996, 5.014, 5.181], [5.27, 5.054, 10.046], [10.344, 2.146, 15.125], [9.214, 5.283, 11.677], [3.94, 8.21, 13.916], [1.563, 6.036, 6.912], [8.833, 6.227, 10.378], [9.329, 2.132, 11.244], [9.256, 2.443, 7.466], [2.486, 1.594, 8.906], [8.825, 0.02, 14.332], [8.118, 1.306, 7.355], [8.938, 3.722, 11.188], [10.066, 9.555, 9.944], [5.619, 5.34, 8.452], [3.74, 0.666, 11.51], [4.301, 9.987, 10.529], [5.838, 2.52, 10.38], [3.418, 9.474, 7.435], [3.979, 3.325, 11.901], [8.483, 7.932, 8.38], [8.528, 8.487, 12.501], [4.455, 5.193, 5.884], [5.246, 6.572, 5.522], [1.819, 4.564, 6.249], [8.865, 8.934, 14.069], [4.248, 5.209, 7.542], [3.893, 1.836, 12.67], [1.271, 2.415, 9.738], [6.196, 4.016, 15.135], [0.228, 5.43, 12.108], [0.328, 7.123, 8.845], [4.146, 8.574, 11.293], [9.235, 1.601, 14.148], [1.705, 3.228, 11.008], [0.644, 3.569, 8.753], [4.739, 2.2, 7.598], [10.146, 8.079, 6.47], [4.772, 8.794, 6.859], [7.503, 7.294, 13.075], [6.522, 4.073, 7.933], [7.016, 1.912, 6.321], [3.622, 9.763, 9.038], [6.17, 6.789, 7.98], [7.977, 1.242, 11.243], [5.922, 2.996, 6.842], [5.887, 7.631, 6.607], [6.729, 1.195, 10.228], [8.675, 8.676, 6.954], [2.73, 1.745, 13.741], [8.685, 10.321, 7.003], [10.389, 1.606, 10.121], [0.257, 4.085, 6.145], [2.465, 3.141, 6.77], [7.861, 2.471, 14.058], [2.119, 8.528, 7.288], [7.323, 1.287, 8.769], [10.026, 3.853, 7.599], [3.101, 0.407, 6.702], [5.366, 3.873, 5.582], [5.35, 3.822, 11.187], [0.922, 7.451, 7.351], [6.406, 3.066, 13.755], [8.212, 5.855, 12.838], [9.201, 5.213, 7.999], [4.379, 7.444, 12.435], [5.982, 7.252, 12.583], [3.167, 1.871, 7.45], [7.318, 8.254, 6.116], [9.731, 2.484, 23.289], [8.376, 9.488, 24.75], [3.125, 5.984, 24.76], [8.376, 5.983, 24.751], [9.744, 5.983, 23.283], [7.074, 4.231, 24.389], [9.743, 9.485, 23.281], [1.657, 6.048, 21.087], [3.984, 4.206, 15.31], [3.849, 9.428, 21.092], [1.829, 7.733, 24.39], [7.081, 7.734, 24.381], [1.443, 2.516, 17.569], [8.317, 0.748, 22.799], [5.926, 2.486, 24.818], [0.466, 2.55, 19.212], [8.034, 7.959, 20.649], [3.067, 4.226, 22.808], [9.526, 4.153, 19.103], [1.821, 0.736, 24.397], [9.241, 5.968, 21.056], [4.4, 1.085, 19.044], [3.642, 6.958, 18.792], [7.127, 9.699, 20.4], [8.336, 0.712, 20.71], [0.673, 2.484, 24.819], [5.596, 4.231, 23.005], [5.4, 2.67, 19.584], [2.785, 4.349, 20.727], [4.491, 5.984, 23.287], [0.348, 4.231, 23.006], [5.936, 5.989, 24.809], [0.588, 6.413, 17.429], [9.548, 2.519, 21.181], [3.08, 7.736, 22.805], [5.595, 0.738, 23.005], [4.479, 2.485, 23.296], [1.861, 2.511, 20.718], [3.136, 0.784, 20.574], [4.297, 5.91, 21.1], [5.937, 9.482, 24.811], [7.059, 2.254, 20.609], [5.606, 7.736, 22.993], [1.296, 8.029, 19.687], [7.074, 0.737, 24.388], [9.512, 0.881, 19.075], [4.491, 9.486, 23.289], [0.847, 7.9, 16.191], [3.117, 2.487, 24.778], [3.035, 7.58, 20.617], [8.318, 4.225, 22.801], [8.278, 4.083, 20.592], [0.684, 5.987, 24.814], [1.408, 4.518, 19.251], [3.125, 9.487, 24.761], [4.321, 2.584, 21.212], [0.347, 0.738, 23.006], [3.066, 0.748, 22.81], [5.306, 5.892, 18.882], [1.567, 0.295, 19.528], [1.823, 4.231, 24.396], [8.368, 2.486, 24.768], [7.62, 7.952, 14.607], [0.358, 7.735, 22.996], [6.571, 6.979, 19.865], [8.331, 7.736, 22.796], [0.061, 9.553, 19.152], [0.214, 6.174, 19.514], [9.635, 9.543, 21.148], [0.683, 9.481, 24.812], [4.071, 4.156, 19.063], [5.797, 8.388, 17.325], [3.516, 6.168, 12.206], [10.225, 8.293, 14.65], [6.326, 9.419, 17.338], [2.611, 9.005, 15.499], [5.318, 5.239, 16.786], [0.459, 9.512, 17.179], [5.114, 4.498, 15.744], [1.172, 8.624, 11.329], [9.298, 7.825, 19.107], [6.649, 4.358, 19.368], [1.272, 3.583, 13.352], [2.435, 4.744, 17.156], [6.341, 4.066, 12.457], [1.735, 0.904, 15.911], [3.035, 8.004, 14.806], [5.359, 1.85, 13.475], [2.012, 5.616, 10.538], [0.354, 9.102, 10.651], [2.487, 6.878, 15.069], [6.854, 10.45, 17.334]]}, "structure_after_r2SCAN": {"cell_angstrom": [10.5, 10.5, 30.0], "elements": "O Si O O O O Si O O O Si O O O Si O O Si O Si O Si O O O Si O Si Si O Si Si O O O O Si O O O O O Si O O O O O Si Si Si Si O O O O O O O O Si O O Si Si Si O O Si O Si O Hf O O O Hf Hf Hf O O O Hf Hf O O O Hf Hf O O Hf O O O O Hf O O Hf Hf Hf O O O O O O Hf O Hf O O O O O Hf O Hf Hf O Hf O Hf O O O O O O Hf O Hf O O O O O Hf Hf O O O O O O C O O O C O O O Sr Sr O Sr C O Sr C O O", "tags": "10101111011001011011101010001011110111000010000100101010010000010110110022222221112212211212111112211222112221112121212121212121221122121211121111111111111111111111", "positions_angstrom": [[5.935, 10.286, 10.335], [9.276, 6.598, 8.898], [10.038, 1.91, 12.665], [2.996, 5.014, 5.181], [5.266, 5.026, 10.04], [10.482, 2.131, 15.1], [9.266, 5.247, 11.677], [4.135, 8.451, 13.834], [1.563, 6.036, 6.912], [8.9, 6.244, 10.398], [9.357, 2.156, 11.228], [9.256, 2.443, 7.466], [2.486, 1.594, 8.906], [8.786, 0.109, 14.216], [8.118, 1.306, 7.355], [8.947, 3.734, 11.102], [10.34, 9.515, 10.354], [5.619, 5.34, 8.452], [3.749, 0.587, 11.434], [4.36, 9.921, 10.495], [5.798, 2.467, 10.319], [3.418, 9.474, 7.435], [4.033, 3.263, 11.94], [8.483, 7.932, 8.38], [8.637, 8.48, 12.472], [4.455, 5.193, 5.884], [5.246, 6.572, 5.522], [1.819, 4.564, 6.249], [8.946, 9.034, 14.009], [4.248, 5.209, 7.542], [3.972, 1.717, 12.612], [1.288, 2.427, 9.738], [5.851, 3.744, 14.958], [0.273, 5.344, 12.14], [0.328, 7.123, 8.845], [4.221, 8.475, 11.202], [9.33, 1.655, 14.145], [1.772, 3.254, 10.975], [0.644, 3.569, 8.753], [4.739, 2.2, 7.598], [10.146, 8.079, 6.47], [4.772, 8.794, 6.859], [7.628, 7.296, 13.076], [6.522, 4.073, 7.933], [7.016, 1.912, 6.321], [3.622, 9.763, 9.038], [6.17, 6.789, 7.98], [7.997, 1.27, 11.239], [5.922, 2.996, 6.842], [5.887, 7.631, 6.607], [6.746, 1.174, 10.232], [8.675, 8.676, 6.954], [2.828, 1.595, 13.685], [8.685, 10.321, 7.003], [10.41, 1.611, 10.11], [0.257, 4.085, 6.145], [2.465, 3.141, 6.77], [7.933, 2.526, 14.095], [2.119, 8.528, 7.288], [7.323, 1.287, 8.769], [10.026, 3.853, 7.599], [3.101, 0.407, 6.702], [5.366, 3.873, 5.582], [5.374, 3.767, 11.165], [0.922, 7.451, 7.351], [6.44, 2.927, 13.656], [8.271, 5.835, 12.838], [9.201, 5.213, 7.999], [4.497, 7.474, 12.463], [6.101, 7.302, 12.604], [3.167, 1.871, 7.45], [7.318, 8.254, 6.116], [9.826, 3.392, 23.218], [8.471, 10.396, 24.679], [3.221, 6.892, 24.689], [8.471, 6.891, 24.68], [9.839, 6.891, 23.212], [7.17, 5.139, 24.318], [9.839, 10.393, 23.21], [1.778, 6.914, 20.971], [3.578, 3.846, 15.185], [3.944, 10.358, 21.035], [1.924, 8.642, 24.319], [7.176, 8.642, 24.31], [1.386, 3.27, 17.487], [8.413, 1.656, 22.728], [6.021, 3.394, 24.747], [0.485, 3.398, 19.161], [8.242, 8.85, 20.633], [3.163, 5.134, 22.738], [9.592, 5.073, 19.033], [1.916, 1.644, 24.326], [9.425, 6.841, 21.021], [4.373, 2.05, 18.877], [4.014, 8.157, 18.808], [7.256, 10.53, 20.249], [8.394, 1.586, 20.624], [0.769, 3.392, 24.748], [5.692, 5.14, 22.934], [5.466, 3.576, 19.418], [2.82, 5.172, 20.678], [4.587, 6.892, 23.216], [0.443, 5.14, 22.936], [6.031, 6.897, 24.738], [0.783, 7.157, 17.411], [9.593, 3.426, 21.086], [3.175, 8.644, 22.734], [5.691, 1.646, 22.934], [4.574, 3.393, 23.225], [1.903, 3.348, 20.679], [3.216, 1.691, 20.489], [4.364, 6.821, 21.049], [6.032, 10.391, 24.74], [7.116, 3.121, 20.443], [5.702, 8.644, 22.922], [1.374, 8.904, 19.624], [7.17, 1.645, 24.317], [9.569, 1.722, 18.979], [4.586, 10.394, 23.218], [1.065, 8.544, 16.128], [3.212, 3.395, 24.707], [3.093, 8.549, 20.55], [8.414, 5.133, 22.73], [8.326, 5.007, 20.503], [0.78, 6.896, 24.743], [1.494, 5.305, 19.173], [3.22, 10.395, 24.69], [4.431, 3.469, 21.105], [0.443, 1.646, 22.935], [3.162, 1.656, 22.739], [5.391, 6.823, 19.271], [1.646, 1.135, 19.468], [1.918, 5.139, 24.325], [8.463, 3.394, 24.698], [7.787, 7.97, 14.597], [0.453, 8.643, 22.925], [6.795, 7.59, 20.349], [8.426, 8.644, 22.725], [0.142, 10.408, 18.995], [0.331, 6.991, 19.45], [9.741, 10.438, 21.064], [0.779, 10.389, 24.741], [4.13, 5.122, 19.085], [6.571, 7.754, 17.394], [3.646, 6.165, 12.354], [10.368, 8.58, 14.585], [7.103, 8.749, 17.062], [2.941, 9.422, 15.456], [4.944, 5.107, 16.424], [0.718, 10.197, 17.084], [4.743, 4.258, 15.53], [1.257, 8.059, 11.475], [9.392, 8.655, 19.004], [6.741, 5.214, 19.181], [1.475, 3.551, 13.377], [2.531, 5.338, 17.023], [6.432, 3.965, 12.377], [2.16, 1.511, 16.115], [3.251, 8.366, 14.771], [5.507, 1.636, 13.268], [2.106, 5.652, 10.653], [0.529, 8.787, 10.926], [2.612, 7.298, 15.075], [7.604, 9.75, 16.779]]}, "run_times": ["melt and quench of 2 cells with the learned potential PET-MAD, 64 runs (164 atoms): 3,120 to 6,365 s each on 4 vCPUs (AMD EPYC, Intel Xeon).", "r²SCAN relaxation, 126 runs (164 atoms): 110 to 1,113 s each on 16 vCPUs (AMD EPYC, Intel Xeon).", "HSE06 single point, 4 runs (164 atoms): 417 to 576 s each on 16 vCPUs (AMD EPYC)."]}